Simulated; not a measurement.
{"series": "Capture at the levels of Zr_Si–v_O in α-quartz SiO₂", "what_changes": "the charge", "about": "These values are gathered from the members' own records, and the series may have further members that aren't given here. A pair of members is compared in the methods that have both. The methods disagree on it if two put it in opposite orders, each by more than any stated margin, and it's otherwise too close to tell if one is within that margin. Signs are counted likewise. A percentage is null where the mean size is within the margin. Agreement between methods doesn't show that they're right.", "quantities": [{"quantity": "the level above the valence band, in eV", "methods_and_checks": ["DFT, in supercells of 120 to 224 sites, with the screened hybrid HSE06, r²SCAN with 1/ε∞ of exact exchange (DD-r²SCAN), the middle-range hybrid HISS and plain r²SCAN. Each has its own band edges and its own curves, along the line between the two charges' minima. A small v is a vacancy. HSE06's levels passed their lab check, missing 55 measured ones, mostly in Si, Ge and GaN, by 0.13 eV on average (10% of the gap), while HISS's and r²SCAN's failed it. HSE06's differences within a host missed by 0.14 eV, nearly their own mean size, its only three in oxides were about 0.4 eV too shallow, and no gate oxide or silicon nitride was checked."], "members": [{"member": "(+1/0)", "note": "+1 is never the stable charge. Its own record has further notes.", "HSE06": 2.7, "DD-r²SCAN": 4.45, "HISS": 3.39, "r²SCAN": 1.97}, {"member": "(0/-1)", "note": "Its own record has further notes.", "HSE06": 6.76, "DD-r²SCAN": 8.45, "HISS": 7.49, "r²SCAN": 5.84}], "agreement": {"margin": 0.03, "all methods": {"on_each_member's_sign": {"agree": 2, "disagree": 0}, "on_each_pair's_order": {"disagree": 0}}, "DD-r²SCAN against HSE06": {"on_each_member's_sign": {"agree": 2, "disagree": 0}, "on_each_pair's_order": {"disagree": 0}, "mean_difference": 1.72, "mean_absolute_difference_as_percent_of_the_mean_size": 36.4, "mean_absolute_difference_in_changes_between_members_as_percent_of_their_mean_size": 1.5}, "HISS against HSE06": {"on_each_member's_sign": {"agree": 2, "disagree": 0}, "on_each_pair's_order": {"disagree": 0}, "mean_difference": 0.71, "mean_absolute_difference_as_percent_of_the_mean_size": 15.0}, "r²SCAN against HSE06": {"on_each_member's_sign": {"agree": 2, "disagree": 0}, "on_each_pair's_order": {"disagree": 0}, "mean_difference": -0.825, "mean_absolute_difference_as_percent_of_the_mean_size": 17.4, "mean_absolute_difference_in_changes_between_members_as_percent_of_their_mean_size": 4.7}}}, {"quantity": "the mean of the two charges' relaxation energies, in eV", "methods_and_checks": ["DFT, in supercells of 120 to 224 sites, with the screened hybrid HSE06, r²SCAN with 1/ε∞ of exact exchange (DD-r²SCAN), the middle-range hybrid HISS and plain r²SCAN. Each has its own band edges and its own curves, along the line between the two charges' minima. A small v is a vacancy. These missed their lab check: 20 in HSE06, mostly in GaN, were too large by 0.17 eV on average (53% of their mean), as an offset and not a factor, though changes within a host were good to 28%."], "members": [{"member": "(+1/0)", "note": "+1 is never the stable charge. Its own record has further notes.", "HSE06": 1.5, "DD-r²SCAN": 1.59, "HISS": 1.59, "r²SCAN": 1.43}, {"member": "(0/-1)", "note": "Its own record has further notes.", "HSE06": 1.06, "DD-r²SCAN": 1.12, "HISS": 1.11, "r²SCAN": 1.03}], "agreement": {"margin": 0.03, "all methods": {"on_each_member's_sign": {"agree": 2, "disagree": 0}, "on_each_pair's_order": {"disagree": 0}}, "DD-r²SCAN against HSE06": {"on_each_member's_sign": {"agree": 2, "disagree": 0}, "on_each_pair's_order": {"disagree": 0}, "mean_difference": 0.075, "mean_absolute_difference_as_percent_of_the_mean_size": 5.9, "mean_absolute_difference_in_changes_between_members_as_percent_of_their_mean_size": 6.8}, "HISS against HSE06": {"on_each_member's_sign": {"agree": 2, "disagree": 0}, "on_each_pair's_order": {"disagree": 0}, "mean_difference": 0.07, "mean_absolute_difference_as_percent_of_the_mean_size": 5.5, "mean_absolute_difference_in_changes_between_members_as_percent_of_their_mean_size": 9.1}, "r²SCAN against HSE06": {"on_each_member's_sign": {"agree": 2, "disagree": 0}, "on_each_pair's_order": {"disagree": 0}, "mean_difference": -0.05, "mean_absolute_difference_as_percent_of_the_mean_size": 3.9, "mean_absolute_difference_in_changes_between_members_as_percent_of_their_mean_size": 9.1}}}, {"quantity": "the classical barrier to capturing an electron, in eV, where the level is in the gap and the curves give one under 2.5", "methods_and_checks": ["DFT, in supercells of 120 to 224 sites, with the screened hybrid HSE06, r²SCAN with 1/ε∞ of exact exchange (DD-r²SCAN), the middle-range hybrid HISS and plain r²SCAN. Each has its own band edges and its own curves, along the line between the two charges' minima. A small v is a vacancy. These missed their lab check: half of 16 in HSE06 were 0.12 to 2.3 eV where the measured activation energy is under 0.09, so a high one doesn't show that the real capture is slow."], "members": [{"member": "(+1/0)", "note": "+1 is never the stable charge. Its own record has further notes. HSE06's and r²SCAN's rest on an extended curve."}, {"member": "(0/-1)", "note": "Its own record has further notes. DD-r²SCAN's and HISS's rest on an extended curve.", "HSE06": 0.0, "HISS": 0.04, "r²SCAN": 0.02}]}]}